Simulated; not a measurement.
{"formula": "Mg2Pd5InSi2", "space_group": "P4/mbm", "property": "orbital make-up of the electronic states", "method": {"name": "r²SCAN, with Löwdin's projections of the states", "program": "our DFT code", "known_error": "In our tests on 61 crystals, our DFT code and VASP agreed within 0.05 eV on a centre and 1 point on a share nine times in ten, but another choice of orbitals often changes a share by 10 to 60% of itself, and typically moves a centre by 0.1 eV, or by 0.3 for an early metal's d and 0.7 for a metal's p."}, "notes": ["Our DFT code projects the states on free atoms' orbitals, made orthogonal by Löwdin's method, and our own script averages over energy, so counts and shares are approximate.", "A shell's centre is the mean energy of the middle 80% of its filled states, over all its element's atoms, and its marks are the means around their 10% and 90% points. Its count includes its share of the bonds, so a formally empty shell has one too.", "Energies are from the Fermi level, and states are counted down to −12 eV, or −17 for In 5s, In 5p and Si 3p. A shell may have gaps between its marks, so its centre is a mean and needn't be a level. Weight in a distant band can pull a mark far out, and the centre too.", "Densities of states are of both spins, and are converged to about 5%, except beside narrow peaks and in dips. Those at the Fermi level are averaged over about 0.1 eV, so beside a steep edge they take in its tail.", "The rest of the states lies in shells that aren't named, such as most elements' outer s, or in no orbital, as between the atoms. Most metals' empty p shells aren't projected on, so their neighbours' counts and shares take in part of that weight.", "These states are calculated without spin–orbit coupling, which would split In 5p."], "structure": {"cell": {"a": 9.677, "c": 3.471}, "sites": [["Mg", "4g", 0.172, 0.672, 0], ["Pd", "2c", 0, 0.5, 0.5], ["Pd", "8j", 0.0726, 0.2118, 0.5], ["In", "2a", 0, 0, 0], ["Si", "4g", 0.3735, 0.8735, 0]], "relaxed_in": "r²SCAN", "starting_structure": "a calculated one from the Alexandria database"}, "values": {"filled_shells": {"Pd 4d": {"electrons_per_atom": 9.4, "centre_eV": -3.75, "lower_mark_eV": -5.7, "upper_mark_eV": -2.2}, "In 5s": {"electrons_per_atom": 1.2, "centre_eV": -6.48, "lower_mark_eV": -7.9, "upper_mark_eV": -2.5}, "In 5p": {"electrons_per_atom": 2.4, "centre_eV": -3.18, "lower_mark_eV": -6.6, "upper_mark_eV": -0.6}, "Si 3p": {"electrons_per_atom": 3.0, "centre_eV": -4.4, "lower_mark_eV": -6.7, "upper_mark_eV": -0.6}}, "states_at_the_fermi_level_per_eV_per_atom": 0.32, "mean_states_per_eV_per_atom_in_ranges_from_the_fermi_level": {"−1.5 to 0 eV": 0.34, "−0.3 to 0 eV": 0.38, "0 to 0.3 eV": 0.27, "0 to 1.5 eV": 0.25}, "shares_at_the_fermi_level_percent": {"Pd 4d": 31, "Si 3p": 29, "In 5p": 9, "In 5s": 2, "the rest": 28}, "states_at_the_fermi_level_per_eV_per_atom_of_its_element": {"Pd 4d": 0.2, "In 5s": 0.054, "In 5p": 0.3, "Si 3p": 0.47}}, "ground_state": {"method": "r²SCAN", "program": "our DFT code", "energy_above_hull_meV_per_atom": 60, "magnetic_order": "none"}, "notes_on_the_results": {"notes": ["Within 1.5 eV of the Fermi level the density of states, per eV and atom and averaged over about 0.1 eV, is highest (0.62) at −0.40 eV. It stays above half of that from −0.62 to +0.03 eV. Within 1.5 eV of the Fermi level it is lowest (0.17) at +1.00 eV."]}, "run_times": {"this_property": ["Our DFT code, r²SCAN single point with density of states (20 atoms, 160 k-points, 931-point k-mesh for the density of states): 63 s on 16 vCPUs (Intel Xeon)."]}}